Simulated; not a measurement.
{"property": "core-level binding energies and their shifts (XPS)", "surface": "bare C54-TiSi₂(001)", "species": "F (fluorine atom), adsorbed whole. It is bonded to 1 Ti of the surface.", "structure_from": "r²SCAN+rVV10 in our DFT code relaxed it, after a search with a learned potential. It's the lowest structure found in which the adsorbate stays whole, and its reactions, which may lead lower, weren't searched for. In that functional it lies at -5.69 eV from the clean slab and the free adsorbate.", "series": ["Core levels after adsorption of single atoms on bare C54-TiSi₂(001), changing the element", "Core levels after adsorption of the radicals CH3, NH2, OH and F on bare C54-TiSi₂(001), changing the element", "Core levels after adsorption of F on bare silicides and aluminides, changing the compound"], "slab": "The slab was cut from the bulk crystal, with 4 atomic layers. The lowest 2 are held at the bulk's places. Here its cell has 32 Ti, 64 Si and F in all, on 1.57 nm², which makes 0.64 of the added species per nm². This four-layer slab takes a slight (2×1) distortion, which is calculated and not a measured one. The clean face is metastable, as a rearranged form of a slab of 96 atoms lies about 1.1 eV lower in r²SCAN+rVV10.", "definition": "A binding energy is the energy that takes one electron out of that atom's core shell, with the other electrons relaxed and the nuclei held, as in the main line of an X-ray photoelectron spectrum (XPS). It counts from the Fermi level. For a shift from a gas, the clean face's work function is added. A shift is this line less the other, so that a positive one is a higher binding energy. Its initial-state part is the change in the depth of the shell's Kohn–Sham level without a hole, and its final-state part is the rest, which is negative where the hole is better screened. Satellites, multiplets and vibrations are left out.", "method": "Plane-wave PAW DFT in VASP 6.6.1, in r²SCAN, RPBE and PBEsol, all on that one structure, with a cutoff of 450 eV, real-space projectors, Gaussian smearing of 0.15 eV, a Γ-centred 3×3 mesh, and the Coulomb kernel cut off across the vacuum. The PAW files are Ti_sv, Si_GW and F. Each energy is the difference of two self-consistent total energies, with and without the hole (ΔSCF). The hole is spherical and has no spin, and the rest of the core is frozen. The runs have no spin. The electron goes to the Fermi level. Our own classical correction, for a charge and its mirror image with the calculated dipole, takes out the repulsion of the hole's periodic images. Charges are Bader's, from critic2, and count the hole's own. They're only a rough guide to a shift, since a hole makes its atom's basin swell, and the border between two atoms of one element moves easily. So a species' gain of Bader electrons overstates what the hole draws from the slab, most of all where its atom is bonded to the surface. A bond here is a distance within about 0.4 Å of the sum of two covalent radii.", "scale": "The calculation gives only differences, so each functional is made to match one measured line of each element, which no shift depends on: F 1s at 694.31 eV in HF gas (as given by Beach, 1985); Ti 2p3/2 at 453.8 eV from the Fermi level in titanium (as given by the X-Ray Data Booklet); Si 2p3/2 at 107.1 eV in SiH4 gas (our estimate from the 107.3 eV that Ozaki et al., 2016 give for Si 2p, which we take for the doublet's centre).", "known_errors": "Our lab check was on faces of metals, clean and with atoms or small molecules. r²SCAN missed 19 measured shifts of the substrate's own top atoms by 0.07 eV on average, or 20% of their mean size (RPBE by 0.06 eV and PBEsol by 0.06 eV), and by 0.1 at most, and had the right sign in 15 of the 15 of 0.2 eV or more. It missed 34 binding energies by 0.20 eV on average, or 0.05% (RPBE by 0.26 eV and PBEsol by 0.27 eV), and by 0.7 at most. In a change of those from one species or surface to another it missed by 0.29 eV, or 23% of the changes' mean size. That met our own marks. It had no case like this one, with such a species on this sort of substrate, so these values' errors may be larger. The scale of Ti is set in a metallic crystal, and carries over to other materials less well. On such scales r²SCAN's binding energies of gases were off from measurements by -0.1 to +0.1 eV for Sn, -1.2 to -0.3 eV for Ti, -1.1 to -0.3 eV for Cr, +0.3 to +0.4 eV for Fe and +0.2 to +0.9 eV for Co (at most 0.3%), and no other element was tested. A distance between such a line and another element's has that error too, and shifts between like compounds should be surer. On the molecules by which we chose the PAW files, r²SCAN's shifts differed on average from those of all-electron PySCF, whose whole core relaxes, by 0.03 eV for F (3%; 8 molecules; 0.01 eV in the final-state part alone), 0.09 eV for Ti (3%; 3 molecules; 0.10 eV in the final-state part alone) and 0.18 eV for Si (7%; 6 molecules; 0.11 eV in the final-state part alone). In tests on Al, Cu or Ru, a line moved by 0.02 eV on average and 0.07 at most with the holes twice as far apart, at the same coverage (6 holes, in PBEsol); by 0.01 eV on average and 0.02 at most with a finer k-mesh (6 holes, in PBEsol); by 0.04 eV on average and 0.14 at most with a cutoff of 600 eV and exact projectors (6 holes, in r²SCAN). At the top of a tall species the holes' distance moved one by 0.11 eV. No thicker slab of a metal was tested. No shift of a surface species from a free molecule was checked against measurements, and such a one also has the error of the face's vacuum level. The lines are for this coverage, and include the field of the species in the other cells. In three PBEsol tests outside metals, a quarter of the coverage moved a line by 0.14 to 0.37 eV, or 14 to 27% of the species' change to the vacuum level. A line also depends on its structure: bonds 0.02 Å shorter moved one molecule's Hf 4f by 0.22 eV.", "substrate": {"about": "Its own lines are of a hole in a supercell of 108 atoms of the bulk crystal, at the slab's calculated lattice. The scales' crystals have lattices of their own, so even a pure metal's line can differ a little from the one that sets its scale.", "binding_energy_eV": {"Ti 2p3/2": {"r²SCAN": 453.35, "RPBE": 453.39, "PBEsol": 453.36}, "Si 2p3/2": {"r²SCAN": 98.97, "RPBE": 99.08, "PBEsol": 99.16}}, "clean_face's_work_function_eV": {"r²SCAN": 3.76, "RPBE": 3.66, "PBEsol": 3.84}, "work_function_with_the_species_in_r²SCAN_eV": 4.02}, "lines": [{"line": "F 1s", "atom": "F1", "which_is": "F, bonded to Ti of the surface", "atoms_like_it_with_itself": 1, "bond_lengths_ang": {"surface Ti": [1.8]}, "height_over_the_clean_face's_outermost_heavy_atom_ang": 1.9, "binding_energy_eV": {"r²SCAN": 683.79, "RPBE": 683.75, "PBEsol": 683.84}, "shifts": [{"from": "free HF's F bonded to H", "eV": {"r²SCAN": -6.76, "RPBE": -6.9, "PBEsol": -6.62}, "initial-state_part_in_r²SCAN_eV": -1.46, "final-state_part_in_r²SCAN_eV": -5.3}], "in_r²SCAN": {"bader_charge_without_and_with_the_hole_e": [-0.68, -0.01], "species'_gain_of_bader_electrons_with_the_hole": 0.32, "correction_for_the_hole's_images_already_included_eV": -0.01}}, {"line": "Ti 2p3/2", "atom": "Ti2", "which_is": "surface Ti bonded to 8 Si, and to F of the species", "atoms_like_it_with_itself": 1, "bond_lengths_ang": {"Si": "2.65 to 2.97", "species F": [1.8]}, "height_over_the_clean_face's_outermost_heavy_atom_ang": 0.1, "binding_energy_eV": {"r²SCAN": 454.51, "RPBE": 454.47, "PBEsol": 454.44}, "shifts": [{"from": "the substrate's own line", "eV": {"r²SCAN": 1.15, "RPBE": 1.08, "PBEsol": 1.08}, "initial-state_part_in_r²SCAN_eV": 1.38, "final-state_part_in_r²SCAN_eV": -0.23}], "in_r²SCAN": {"bader_charge_without_and_with_the_hole_e": [1.5, 1.09], "correction_for_the_hole's_images_already_included_eV": 0.0}}], "agreement_of_the_functionals": {"shifts_whose_sign_they_agree_on": 2, "shifts_whose_sign_they_disagree_on": 0, "their_mean_span": "0.18 eV, or 5% of the shifts' mean size"}, "clean_face's_top_atoms'_binding_energies_in_r²SCAN_eV": ["Ti bonded to 8 Si, 0.1 Å deep: 453.74", "Ti bonded to 10 Si, 2.2 Å deep: 453.35", "Ti bonded to 10 Si, 2.1 Å deep: 453.68"], "structure": {"about": "In Å, with z along the outward normal. The atoms with lines are numbered, and the rest of the species and the slab's nearest atoms follow.", "cell_ang": [[12.547, 0.0, 0.0], [-1.763, 12.492, 0.0], [0.0, 0.0, 19.0]], "atoms": ["F1 0.00 0.00 0.00", "Ti2 0.08 -0.02 -1.80", "Si 0.94 -2.51 -2.02", "Si -0.37 1.28 -4.08", "Si 0.57 -1.32 -4.11", "Si 1.82 2.14 -2.04", "Si -0.82 2.68 -1.94", "Si -2.69 0.68 -2.04", "Si -1.62 -2.37 -2.04", "Si 2.97 -0.67 -2.03", "Ti -2.13 -0.83 -4.05", "Ti 2.37 0.72 -4.09"]}, "run_times": ["the ground state of a slab in VASP, in PBEsol and then RPBE and then r²SCAN (97 atoms): 3,008 s on 16 vCPUs (AMD EPYC).", "a core hole of a slab in VASP, in PBEsol and then RPBE and then r²SCAN, 2 runs (97 atoms): 2,140 to 2,466 s each on 16 vCPUs (AMD EPYC, Intel Xeon)."]}